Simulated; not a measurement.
{"formula": "Y3Pt4Si4", "space_group": "Immm", "property": "Bader charges", "method": {"name": "r²SCAN, with Bader's analysis of the density", "program": "our DFT code", "known_error": "In our tests on over 100 crystals, our DFT code's and VASP's mean charges of an element differed by 0.01 e in the median, and by about 0.3 e at most, in perchlorates, where our DFT code's match a calculation with all the electrons."}, "notes": ["Sites are numbered by element in the order of the structure's list, and are given only where an element's atoms differ by 0.05 e or more.", "A Bader charge is not an oxidation state: in a salt it's usually smaller, and in an alloy it also counts how the atoms share the space.", "Our own script averages the atoms' charges, and gives any maximum of the density on a bond between two like atoms of a non-metal or metalloid to those atoms.", "Electrons between the atoms, as in an electride, count as an atom's unless the density has a maximum there.", "The values leave out spin–orbit coupling."], "structure": {"cell": {"a": 4.043, "b": 4.138, "c": 24.4}, "sites": [["Y", "2a", 0, 0, 0], ["Y", "4j", 0.5, 0, 0.3549], ["Pt", "4i", 0, 0, 0.2463], ["Pt", "4j", 0.5, 0, 0.0961], ["Si", "4i", 0, 0, 0.4516], ["Si", "4j", 0.5, 0, 0.1926]], "relaxed_in": "r²SCAN", "starting_structure": "a calculated one from the Alexandria database"}, "values": {"mean_charges_e": {"Y": 1.82, "Pt": -1.77, "Si": 0.4}, "charges_of_unlike_sites_e": {"Pt1": -1.35, "Pt2": -2.19, "Si1": -0.08, "Si2": 0.89}, "mean_basin_volumes_Å3": {"Y": 14.8, "Pt": 24.9, "Si": 15.0}}, "ground_state": {"method": "r²SCAN", "program": "our DFT code", "energy_above_hull_meV_per_atom": 14, "magnetic_order": "none"}, "run_times": {"this_property": ["Our DFT code, r²SCAN single point with Bader charges (11 atoms, 560 k-points): 14 s on 16 vCPUs (AMD EPYC)."]}}